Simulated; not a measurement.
{"formula": "NaCuZrS3", "space_group": "Cmcm", "property": "point defect", "of": {"defect": "Mg on Na's site"}, "method": {"name": "r²SCAN supercell at one k-point, searched from several starting structures in PBEsol, corrected for its size, and set against HSE06's band edges", "program": "VASP 6.6.1, with our DFT code for the band edges and the permittivity, and pydefect 0.10.1 for the correction"}, "notes": ["Only the nearest neighbours are listed, so longer bonds may be left out.", "The remaining notes are on the crystal's structure and ground state.", "r²SCAN puts Cu's and Ag's filled d levels too high, so such a compound's gap is typically 0.6 to 1.1 eV too narrow, and can close."], "caution": "Some of these results are doubtful; see the notes after them.", "values": {"host_band_gap_eV": 1.4, "stable_charges": [1, 0], "further_charges_may_be_stable": true, "transition_levels": [{"charges": "+1/0", "above_valence_band_eV": null, "below_conduction_band_eV": null}], "formation_energy_with_fermi_level_at_valence_band_top_eV": {"+1": 0.0, "0": null}, "formation_energy_with_fermi_level_in_mid_gap_eV": 0.7, "growth_for_these_energies": {"favours_the_defect": "most", "chemical_potentials_from_elements_at_0_K_eV": {"Mg": -2.23, "Na": -1.83}, "in_equilibrium_with": ["elemental Cu", "solid Na₂Cu₂Zr₃S₈ (structure by analogy)", "solid MgS from the Materials Project"]}, "unpaired_electrons": {"+1": 0, "0": 1}}, "structure": {"cell": {"a": 3.704, "b": 12.969, "c": 9.782}, "sites": [["Na", "4c", 0, 0.2501, 0.25], ["Cu", "4c", 0, 0.5302, 0.25], ["Zr", "4a", 0, 0, 0], ["S", "4c", 0, 0.9229, 0.25], ["S", "8f", 0, 0.3693, 0.5604]], "relaxed_in": "r²SCAN", "starting_structure": "a calculated one from the Materials Project"}, "ground_state": {"method": "r²SCAN", "program": "our DFT code", "energy_above_hull_meV_per_atom": 0, "magnetic_order": "none"}, "notes_on_the_results": {"notes": ["Charges from +1 to −1 were calculated, in a supercell of 60 atoms whose images lie 9.8 Å apart. There, at one mean-value k-point, away from Γ, VASP relaxed a range of defect structures with PBEsol, and then, with r²SCAN, the best at each charge that the defect held. A relaxation stops, often at its first step in the second functional, once it is predicted to gain under 4 meV more in the first or 8 meV in the second, and that gain is counted. One that runs out of steps may have up to 50 meV left. The size correction (after Kumagai and Oba) uses a static permittivity of 10 to 69 by axis.", "Aligned by the mean electrostatic potential, HSE06's valence-band top lies 0.52 eV below r²SCAN's, and its conduction-band bottom 0.09 eV above r²SCAN's, whose gap is 0.79 eV with the supercell's settings. Unless it is said below, a deep level stays put while those edges move, so its depth changes by that edge's shift.", "It isn't known whether the defect can turn negative.", "At a charge of +1, it has 5 S at 2.46 to 2.72 Å, where Na had 8 S at 2.91 to 3.41 Å and 2 Cu at 3.40 Å (of which 2 Cu are now 3.76 Å away and 3 S are now 3.90 to 4.18 Å away), and lies 1.0 Å off the site. At a charge of 0 the defect has the localised electron. It is shared by two Zr, which close from 3.72 to 3.59 Å and hold 38% and 19% of its orbital.", "The following capture's numbers are only for information, and aren't settled, since the energy of one of its two charges isn't. At a charge of 0 the defect can capture a hole from the valence-band top, which frees 1.24 eV. The atoms then move, and give 0.36 eV to phonons, so the emission peaks at 0.88 eV. Of that relaxation, 0.18 eV is the correction for the cell's size, mostly for the ions' polarisation beyond it. The motion and its forces are only those within the cell. By the forces that set off that motion, the phonons' mean energy is 26 meV, and so the Huang–Rhys factor is 14. That makes the band 0.23 eV wide at half its height in the cold, and 0.33 eV at 300 K. The two states' parabolas cross 0.54 eV up, which is the classical barrier to capture without light. Any error in HSE06's gap passes into these energies.", "The best structure at a charge of +1 came from the search for a trapped electron, one of whose distortions stays when the electron is taken out. That search was then made again. Each of those new best structures, as PBEsol had it, was also relaxed at the charges beside its own, which gave no clearly lower state in which the defect holds its charge. Such a structure was kept in place of the first search's only if r²SCAN put it over 0.05 eV lower, both with and without the size correction and the band edges' moves. At a charge of −1 the extra electrons spread widely from each of the search's usual starting structures that settled in PBEsol, whose conduction band lies too low. So four distorted starting structures were relaxed again at a k-point where that band lies 0.12 eV higher. None gave a settled structure with those electrons localised in the gap. A DX centre isn't ruled out.", "At a charge of 0 the electron is loosely trapped. In our tests such ones came out up to 1.1 eV deeper than in HSE06, so that charge's energy and levels aren't settled.", "These numbers aren't settled, and are only for information. With the Fermi level at the valence-band top, the formation energy came out at 1.24 eV at a charge of 0. A localised carrier's energy is from an orbital of the distorted cell without it, and moves with its band edge from r²SCAN to HSE06. Counted from the valence-band top, the runs put the level (+1/0) at 1.24 eV."], "on_the_method": {"known_error": "Twenty donors' levels were 0.15 eV from measured ones on average, but the seven deeper than 0.1 eV were 0.4 off and the worst 1.4; formation energies were 0.5 eV off for Schottky and Frenkel pairs, nearly all in halides, and a like calculation of neutral oxygen vacancies was 0.8 eV off."}}, "run_times": {"this_property": ["Our DFT code, r²SCAN single point (12 atoms, 48 k-points): 5 s on 4 vCPUs (AMD EPYC).", "Our DFT code, HSE06 single point with band energies (12 atoms, 96 k-points, bands at 1 k-point): 95 s on 16 vCPUs (AMD EPYC).", "Our DFT code, r²SCAN single point with band energies (12 atoms, 96 k-points, bands at 4 k-points): 12 s on 4 vCPUs (AMD EPYC).", "Our DFT code, r²SCAN DFPT Γ-point phonons, permittivity and Born charges with their ground state (12 atoms, 120 k-points, 675-point k-mesh for the density and further k-points of its own for the field's response): 2.2 min on 16 vCPUs (AMD EPYC).", "pydefect, finite-size charge corrections, 27 runs: 2 to 7 s each on 4 vCPUs, summing to 1.7 min.", "Its runs, timed or not, include those on the perfect crystal, and any on an element, but not those behind its hull of competing phases."]}}